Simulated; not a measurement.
{"formula": "Li4Ca(BO3)2", "space_group": "Pnnm", "property": "point defect", "of": {"defect": "Co on Li's site", "site": ["Li", "4g", 0.169, 0.4523, 0]}, "method": {"name": "r²SCAN supercell at one k-point, searched from several starting structures in PBEsol, corrected for its size, and set against HSE06's band edges", "program": "VASP 6.6.1, with our DFT code for the band edges and the permittivity, and pydefect 0.10.1 for the correction", "known_error": "Twenty-nine levels of Ti to Cu, nearly all in tetrahedral semiconductors, were 0.2 eV from measured ones on average, but both in gaps of over 3.5 eV were 0.8 too high; formation energies were 0.5 eV off for Schottky and Frenkel pairs, nearly all in halides, and a like calculation of neutral oxygen vacancies was 0.8 eV off."}, "notes": ["Only the nearest neighbours are listed, so longer bonds may be left out.", "The remaining notes are on the crystal's structure and ground state.", "The gap in r²SCAN is typically 20 to 30% too narrow, by our tests."], "caution": "Some of these results are doubtful; see the notes after them.", "values": {"stable_charges": null, "transition_levels": null, "formation_energy_with_fermi_level_at_valence_band_top_eV": null, "formation_energy_with_fermi_level_in_mid_gap_eV": null}, "structure": {"cell": {"a": 8.055, "b": 9.211, "c": 3.464}, "sites": [["Li", "4g", 0.169, 0.4523, 0], ["Li", "4g", 0.4854, 0.8019, 0], ["Ca", "2a", 0, 0, 0], ["B", "4g", 0.2274, 0.7098, 0], ["O", "4g", 0.0711, 0.6499, 0], ["O", "4g", 0.2526, 0.8584, 0], ["O", "4g", 0.3647, 0.6188, 0]], "relaxed_in": "r²SCAN", "starting_structure": "a calculated one from the Materials Project"}, "ground_state": {"method": "r²SCAN", "program": "our DFT code", "energy_above_hull_meV_per_atom": 0, "magnetic_order": "none"}, "notes_on_the_results": {"notes": ["Charges from +4 to −2 were calculated, in a supercell of 104 atoms whose images lie 10.6 Å apart. There, at one mean-value k-point, away from Γ, VASP relaxed 42 defect structures with PBEsol, and then, with r²SCAN, the best at each charge that the defect held. A relaxation stops, often at its first step in the second functional, once it is predicted to gain under 4 meV more in the first or 8 meV in the second, and that gain is counted. One that runs out of steps may have up to 50 meV left. The size correction (after Kumagai and Oba) uses a static permittivity of 5.6 to 11.6 by axis. Of two sites it is on the one that is lowest at a charge of +2, by 0.44 eV in PBEsol. Its other charges were started only there, and on another site its levels may differ.", "The band edges are HSE06's, by our DFT code, 6.7 eV apart. Aligned by the mean electrostatic potential, HSE06's valence-band top lies 0.86 eV below r²SCAN's, and its conduction-band bottom 0.32 eV above r²SCAN's, whose gap is 5.50 eV with the supercell's settings. Unless it is said below, a deep level stays put while those edges move, so its depth changes by that edge's shift.", "The defect's levels aren't settled, since at a charge of +3 a run didn't finish or didn't settle.", "The study goes on without counting those runs of the defect, so none of the numbers below is settled. That leaves no calculated state at a charge of +3, though one there may be stable. It may lie far lower, so any formation energy below may be far too high, and any charge beyond those that were calculated is a guess. As the Fermi level rises through the gap, the defect's charge goes from +2 to +1, then 0, then −1, then −2. (+2/+1) lies 1.10 eV above the valence-band top and 5.59 eV below the conduction-band bottom. (+1/0) lies 4.22 eV above the valence-band top and 2.46 eV below the conduction-band bottom. (0/−1) lies 5.30 eV above the valence-band top and 1.38 eV below the conduction-band bottom. (−1/−2) lies 6.07 eV above the valence-band top and 0.61 eV below the conduction-band bottom.", "At a charge of +2, with four unpaired electrons and 77% of the atoms' spin on one Co, it has 5 O at 1.89 to 2.18 Å and 1 B at 2.47 Å, where Li had 5 O at 1.98 to 2.20 Å and 1 B at 2.42 Å. At a charge of +1, with three unpaired electrons and 90% of the atoms' spin on one Co, it has 5 O at 1.99 to 2.30 Å and 1 B at 2.53 Å, where Li had 5 O at 1.98 to 2.20 Å and 1 B at 2.42 Å. At a charge of 0, with two unpaired electrons and 95% of the atoms' spin on one Co, it has 4 O at 1.98 to 2.26 Å and 1 B at 2.47 Å, where Li had 5 O at 1.98 to 2.20 Å and 1 B at 2.42 Å (of which 1 O is now 2.78 Å away), and lies 0.4 Å off the site. At a charge of −1, with one unpaired electron and 87% of the atoms' spin on one Co, it has 2 O at 1.85 Å and 2 B at 2.15 Å, where Li had 5 O at 1.98 to 2.20 Å and 1 B at 2.42 Å (of which 1 B is now 3.22 Å away and 3 O are now 2.57 to 3.11 Å away), and lies 1.0 Å off the site. At a charge of −2, it has 2 O at 1.92 Å and 2 B at 2.05 Å, where Li had 5 O at 1.98 to 2.20 Å and 1 B at 2.42 Å (of which 1 B is now 3.25 Å away and 3 O are now 2.50 to 3.25 Å away), and lies 1.1 Å off the site.", "Formation energy, not settled: 1.17 eV with the Fermi level in mid-gap (−3.27 eV at the valence-band top and 0.05 eV at the conduction-band bottom), under the conditions of growth that favour the defect most, with chemical potentials, counted from the elements at 0 K, of 0.00 eV for Co and −2.17 eV for Li, in equilibrium with elemental Co, solid LiCaBO₃ from the Materials Project, solid LiBO₂ from the Materials Project and solid LiCoO₂ from the Materials Project. Where the energy is below zero, the defect would form until it had moved the Fermi level.", "At a charge of 0 the defect can capture a hole from the valence-band top, which frees 4.22 eV. Its luminescence isn't settled, since its levels aren't, so these numbers are only for information. The atoms then move, by 4.2 amu^½ Å in mass-weighted distance, and give 1.87 eV to phonons, so the emission peaks at 2.35 eV. Of that relaxation, 0.52 eV is the correction for the cell's size, mostly for the ions' polarisation beyond it. The motion and its forces are only those within the cell. By the forces that set off that motion, the phonons' mean energy is 62 meV, and so the Huang–Rhys factor is 30. That makes the band 0.80 eV wide at half its height in the cold, and 0.88 eV at 300 K. The two states' parabolas cross 0.74 eV up, which is the classical barrier to capture without light. Any error in HSE06's gap passes into these energies.", "At a charge of +4 and +3 at least one starting structure didn't settle, or rearranged the whole cell, and is left out. Where Co has a partly filled d or f shell, its levels are less sure, since r²SCAN misplaces such a shell."]}, "run_times": {"this_property": ["Our DFT code, r²SCAN single point (26 atoms, 40 k-points): 9 s on 4 vCPUs (Intel Xeon).", "Our DFT code, HSE06 single point with band energies (26 atoms, 24 k-points, bands at 1 k-point): 60 s on 16 vCPUs (Intel Xeon).", "Our DFT code, r²SCAN single point with band energies (26 atoms, 108 k-points, bands at 4 k-points): 11 s on 4 vCPUs (Intel Xeon).", "Our DFT code, r²SCAN DFPT Γ-point phonons, permittivity and Born charges with their ground state (26 atoms, 40 k-points, further k-points of its own for the field's response): 39 s on 16 vCPUs (AMD EPYC).", "pydefect, finite-size charge corrections, 44 runs: 2 to 4 s each on 4 vCPUs, summing to 1.8 min.", "Its runs, timed or not, include those on the perfect crystal, and any on an element, but not those behind its hull of competing phases."]}}